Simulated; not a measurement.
{"guest": "Nb", "face": "C54-TiSi₂(111)", "about": "Nb in place of Si, from the face inwards. That bears on whether it gathers at the face of a growing film of TiSi2, or is buried in it. The face was cut from the crystal with a = 4.81, b = 8.27, c = 8.54 Å, with Si outermost.", "method": "Plane-wave PAW DFT in VASP 6.6.1, with its usual datasets at 450 eV. rev-vdW-DF2 made the structures, from the proposals of the learned potential PET-MAD. RPBE, BEEF-vdW and r²SCAN+rVV10 are single points on those, with all lengths scaled to each one's own lattice. The face is an ideal one, in a small cell with no other defect, and energies are electronic unless they say otherwise. The slab is Ti18Si36, 10.6 Å thick with its lowest 15 atoms held, in a cell of 0.68 nm² by 24.4 Å. Its k-mesh is 3×2 shifted for structures and 5×4 shifted for energies, which are extrapolated from a Gaussian smearing of 0.2 eV, and have a dipole correction. The slab's runs have no spin, and each state was tested for a magnet from one start in rev-vdW-DF2. As the clean slab relaxed, an atom moved by 1.07 Å from the ideal cut. Against rev-vdW-DF2's, lengths are +0.7% in RPBE, -0.1% in BEEF-vdW, -0.4% in r²SCAN+rVV10. The guest is counted from solid Nb, and the atom that it replaces from solid Si, which needn't be in equilibrium with this compound.", "search": "One Si atom was replaced in each of 4 of its planes. At each site, PET-MAD relaxed 32 starts up to 1.5 Å off the site, and DFT the lowest one or two that stayed within 2.4 Å of it and left the other atoms on theirs. Any structure in which whole planes of the film had slid was set aside, even if lower, since these values are for the unfaulted film. The guest may be lower between the atoms, on top of the face, or where a neighbour has filled the site, none of which is sought here, and nor is any barrier.", "known_errors": ["Our check against measurements, mostly quoted ones, had only lone atoms in pure metals, with no halogen and only two on a lattice site. It added the interstitials' zero-point energies. For the deepest H's energy against the enthalpy of solution in the bulk, in 14 cases (H), rev-vdW-DF2 was off by a mean 0.11 eV (24% of their mean size), and by 21% in the changes between them, which met our mark. The first figure is 42% in RPBE, 52% in BEEF-vdW and 23% in r²SCAN+rVV10. For the face's state against the deepest, beside the enthalpy of segregation, in 15 cases (C, S, Si and H), rev-vdW-DF2 was off by a mean 0.29 eV (23% of their mean size), and by 56% in the changes between them, which missed our mark. The first figure is 25% in RPBE, 25% in BEEF-vdW and 30% in r²SCAN+rVV10. Those on a lattice site were off by 0.70 eV (50%) and 0.75 eV (79%), against measurements that we had marked beforehand as weak.", "In random samples, the differences between a case's states and tops moved by a mean 0.01 eV (1% of their mean size) and at most 0.10 eV, in 174 cases, with two more k-points each way in rev-vdW-DF2. Lone atoms' formation energies then moved by a mean 0.01 eV (1% of their mean size) and at most 0.14 eV, in 171 cases. The Bader charges' grid wasn't tested.", "Our DFT code, a second code with its own datasets, differed on the energies between states and tops by a mean 0.02 eV (1% of their mean size) and at most 0.14 eV, in 122 cases, and in r²SCAN+rVV10 by a mean 0.02 eV (1% of their mean size) and at most 0.15 eV, in 122 cases. It didn't repeat the formation energies.", "On lattice sites, a larger slab moved those differences in rev-vdW-DF2 by a mean 0.11 eV (13% of their mean size) and at most 0.53 eV, in 18 cases, and the formation energies by a mean 0.09 eV (5% of their mean size) and at most 0.59 eV, in 20 cases.", "Between the atoms, a larger slab moved those differences in rev-vdW-DF2 by a mean 0.08 eV (4% of their mean size) and at most 0.37 eV, in 9 cases, and the formation energies by a mean 0.05 eV (4% of their mean size) and at most 0.20 eV, in 9 cases.", "With three times the starts, on the same potential, 1 of 119 states and 1 of 15 tops were new or over 0.05 eV lower."], "sites": [{"site_under_the_outermost_atoms_Å": 0.0, "the_guest_lies": "beside or over the vacancy, rather than in it", "formation_energy_eV": {"rev-vdW-DF2": 1.48, "RPBE": 1.34, "BEEF-vdW": 1.41, "r²SCAN+rVV10": 1.46, "range": "0.14 eV, 10% of their mean size", "signs": "agree"}, "energy_over_that_at_4.4_Å_eV": {"rev-vdW-DF2": 0.02, "RPBE": -0.07, "BEEF-vdW": -0.06, "r²SCAN+rVV10": 0.01, "range": "0.09 eV, of values near zero", "signs": "too near zero to tell"}, "in_rev-vdW-DF2": {"move_off_the_site_Å": 2.25, "height_over_the_clean_face's_outermost_atoms_Å": 0.46, "nearest_neighbours_Å": {"Ti": [2.49, 3.06], "Si": [2.55, 2.56, 2.61]}, "bader_charge_e": 0.39, "largest_move_of_a_film_atom_Å": 0.49, "it_and_its_neighbours_Å": "Nb 0.00 0.00 0.46; Ti 0.42 0.35 -1.97; Si -1.93 1.37 -0.51; Si 1.67 1.91 0.12; Si 1.88 -1.56 -0.47; Ti -0.41 -2.67 -0.97"}}, {"site_under_the_outermost_atoms_Å": 0.6, "the_guest_lies": "in the site", "formation_energy_eV": {"rev-vdW-DF2": 1.88, "RPBE": 1.84, "BEEF-vdW": 1.88, "r²SCAN+rVV10": 1.92, "range": "0.08 eV, 4% of their mean size", "signs": "agree"}, "energy_over_that_at_4.4_Å_eV": {"rev-vdW-DF2": 0.42, "RPBE": 0.43, "BEEF-vdW": 0.41, "r²SCAN+rVV10": 0.47, "range": "0.06 eV, 14% of their mean size", "signs": "agree"}, "in_rev-vdW-DF2": {"move_off_the_site_Å": 0.27, "height_over_the_clean_face's_outermost_atoms_Å": -0.61, "nearest_neighbours_Å": {"Ti": [2.55, 2.57, 2.62, 2.96], "Si": [2.62, 2.73, 2.81, 3.08, 3.11]}, "bader_charge_e": 0.19, "largest_move_of_a_film_atom_Å": 0.49, "it_and_its_neighbours_Å": "Nb 0.00 0.00 -0.61; Ti -2.12 -1.39 -0.94; Ti 1.85 1.75 -0.97; Ti -1.40 1.79 -1.92; Si 0.12 -2.54 0.04; Si 0.93 0.66 -3.08; Si 0.10 -2.24 -2.30; Ti 2.42 -1.32 -1.70; Si -1.36 -0.37 -3.34; Si -0.11 3.05 0.02"}}, {"site_under_the_outermost_atoms_Å": 3.1, "the_guest_lies": "in the site", "formation_energy_eV": {"rev-vdW-DF2": 0.91, "RPBE": 0.84, "BEEF-vdW": 0.9, "r²SCAN+rVV10": 0.82, "range": "0.09 eV, 10% of their mean size", "signs": "agree"}, "energy_over_that_at_4.4_Å_eV": {"rev-vdW-DF2": -0.55, "RPBE": -0.56, "BEEF-vdW": -0.57, "r²SCAN+rVV10": -0.62, "range": "0.07 eV, 12% of their mean size", "signs": "agree"}, "in_rev-vdW-DF2": {"move_off_the_site_Å": 0.21, "height_over_the_clean_face's_outermost_atoms_Å": -2.98, "nearest_neighbours_Å": {"Si": [2.66, 2.67, 2.71, 2.74, 2.8, 2.91, 2.96, 3.07], "Ti": [2.66, 2.7, 2.79, 2.86, 2.91]}, "bader_charge_e": 0.4, "largest_move_of_a_film_atom_Å": 0.26, "it_and_its_neighbours_Å": "Nb 0.00 0.00 -2.98; Si 1.54 2.13 -3.37; Ti 0.83 1.24 -0.78; Si -2.46 -0.92 -3.46; Ti -0.24 -2.01 -4.77; Si -0.77 -0.65 -0.47; Si 2.10 -1.05 -4.39; Ti 1.45 -1.94 -1.60; Si -1.58 1.88 -4.34; Ti 0.66 0.99 -5.59; Ti -2.40 1.04 -1.71; Si 2.83 0.12 -2.32; Si -0.88 -2.76 -2.38; Si -0.67 2.92 -2.32"}}, {"site_under_the_outermost_atoms_Å": 4.4, "the_guest_lies": "in the site", "formation_energy_eV": {"rev-vdW-DF2": 1.46, "RPBE": 1.41, "BEEF-vdW": 1.47, "r²SCAN+rVV10": 1.45, "range": "0.06 eV, 4% of their mean size", "signs": "agree"}, "in_rev-vdW-DF2": {"move_off_the_site_Å": 0.18, "height_over_the_clean_face's_outermost_atoms_Å": -4.39, "nearest_neighbours_Å": {"Si": [2.58, 2.64, 2.69, 2.76, 2.82, 3.07, 3.08], "Ti": [2.62, 2.64, 2.71, 2.89, 2.96]}, "bader_charge_e": 0.34, "largest_move_of_a_film_atom_Å": 0.17, "it_and_its_neighbours_Å": "Nb 0.00 0.00 -4.39; Si 1.03 1.02 -2.26; Ti -2.34 -1.13 -4.70; Ti 1.73 1.98 -4.67; Si -0.01 -2.13 -5.96; Si -2.18 0.92 -3.12; Ti -1.45 1.92 -5.64; Si 0.89 0.87 -6.85; Si 1.56 -1.96 -3.12; Ti 2.35 -1.15 -5.62; Ti -0.64 -0.97 -1.68; Si -0.51 2.87 -3.42; Si -1.41 -0.17 -7.12"}}], "run_times": ["rev-vdW-DF2 single points on a crystal at several volumes in VASP, 3 runs (1 to 6 atoms): 382 to 784 s each on 16 vCPUs (AMD EPYC).", "RPBE single points on a crystal at several volumes in VASP, 3 runs (1 to 6 atoms): 23 to 281 s each on 16 vCPUs (AMD EPYC, Intel Xeon).", "BEEF-vdW single points on a crystal at several volumes in VASP, 3 runs (1 to 6 atoms): 380 to 917 s each on 16 vCPUs (AMD EPYC).", "r²SCAN+rVV10 single points on a crystal at several volumes in VASP, 3 runs (1 to 6 atoms): 96 to 1,004 s each on 16 vCPUs (AMD EPYC).", "a search with the learned potential PET-MAD, 5 runs (54 atoms): 59 to 72 s each on 16 vCPUs (AMD EPYC).", "rev-vdW-DF2 relaxation of a slab in VASP, with the learned potential PET-MAD choosing the steps, 9 runs (54 atoms): 419 to 811 s each on 16 vCPUs (AMD EPYC, Intel Xeon).", "rev-vdW-DF2 single point on a slab in VASP, with Bader's charges by critic2, 7 runs (54 atoms): 523 to 831 s each on 16 vCPUs (AMD EPYC, Intel Xeon).", "RPBE, BEEF-vdW and r²SCAN+rVV10 single points on a slab in VASP, 5 runs (54 atoms): 1,650 to 3,304 s each on 16 vCPUs (AMD EPYC).", "rev-vdW-DF2 test for spin in VASP, 5 runs (54 atoms): 788 to 4,497 s each on 16 vCPUs (AMD EPYC, Intel Xeon)."]}